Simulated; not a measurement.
{"formula": "SnTe", "space_group": "Pnma", "property": "electronic permittivity and Born charges", "method": {"name": "HSE06 perturbation theory, with the ions held, on the structure from r²SCAN+rVV10", "program": "dft", "known_error": "In our tests of HSE06 on 19 crystals without moments, the electronic permittivity was typically 2% from the measured one, and at worst 35% too low."}, "notes": ["The structure's stability wasn't tested in HSE06.", "The values leave out spin–orbit coupling."], "caution": "Some of these results are doubtful; see the notes after them.", "structure": {"cell": {"a": 12.255, "b": 4.429, "c": 4.748}, "sites": [["Sn", "4c", 0.12, 0.25, 0.0922], ["Te", "4c", 0.358, 0.25, 0.0112]], "relaxed_in": "r²SCAN+rVV10", "starting_structure": "a calculated one from the Open Quantum Materials Database"}, "values": {"electronic_permittivity": null, "refractive_index": null, "principal_refractive_indices": null, "birefringence": null, "reflectance_below_the_gap": null, "electronic_polarisability_Å3_per_formula_unit": null, "electronic_permittivity_tensor": null, "born_charges_e": null}, "ground_state": {"method": "r²SCAN+rVV10", "program": "dft", "energy_above_hull_meV_per_atom": 13, "magnetic_order": "none"}, "notes_on_the_results": {"notes": ["The numbers that follow are only as calculated, and are too unsure to count as results. The response to a field didn't converge with the k-points of our usual mesh, and no finer one was run.", "Electronic permittivity ε∞, with the ions held: 13.58 along a, 19.03 along b and 17.12 along c, with a mean of 16.58. Well below the gap and above the vibrations, the mean gives a refractive index of 4.072, and the birefringence is 0.677. Light that passes straight through the layers has indices of 4.138 and 4.362, which differ by 0.224.", "Born charges in e, as means over directions: Sn +3.80 (principal values +3.02, +3.90 and +4.47), Te −3.80 (principal values −4.47, −4.11 and −2.80).", "Where the gap without exact exchange is narrow or closed, as it is here, HSE06's electronic permittivity can be far off.", "The remaining notes are on the crystal's structure and ground state.", "The crystal lies 13 meV per atom above another structure of this formula, a measured one (COD 4031692) in space group Fm-3m.", "In r²SCAN+rVV10, a gap as narrow as this crystal's is often half the real one, or less."]}, "run_times": {"this_property": ["HSE06 single point (8 atoms, 32 k-points): 82 s on 16 vCPUs (AMD EPYC).", "HSE06 DFPT permittivity and Born charges with their ground state (8 atoms, 32 k-points): 17 min on 16 vCPUs (AMD EPYC).", "Together these used 5.0 vCPU-hours."]}}